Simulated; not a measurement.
{"formula": "ZrTi6Mo2", "space_group": "P-3m1", "property": "magnetocrystalline anisotropy and orbital moments", "method": {"name": "r²SCAN with spin–orbit coupling, in the projected form, by second variation, summed by tetrahedra", "program": "dft", "known_error": "On 20 ferromagnetic metals in our tests, given their measured structures and orders, it had the measured easy direction for 16 and the anisotropy constant within a factor of two for 10, but another order can reverse its sign. r²SCAN has no unique form for spins that can tilt. On 60 random magnets with small cells, in the DFT code but with smearing, older PAW data and coarser k-meshes, the spin–orbit part in its multicollinear form, which we trust less, differed from the projected form's by a median of 21%, and had the other sign for 6. In the projected form, second variation came within 10% of self-consistent runs for 56 of the 58 of those that had both."}, "notes": ["The anisotropy is for 0 K, and includes the dipolar energy. We haven't tested the orbital moments against measurements.", "An element's sites are numbered as they come in the structure."], "caution": "Some of these results are doubtful; see the notes after them.", "values": {"anisotropy_constant_MJ_per_m3": -0.0089, "anisotropy_energy_meV_per_magnetic_atom": -0.0022, "easy_plane_at_right_angles_to": "c", "direction_is_clear_of_the_k_point_error": false, "spin_magnetisation_T": 0.12, "orbital_moments_μB": {"spins along c": {"Zr": -0.004, "Ti1": -0.012, "Ti2": -0.004, "Ti3": -0.012}, "spins along a": {"Zr": -0.004, "Ti1": -0.015, "Ti2": -0.008, "Ti3": -0.011}}}, "structure": {"cell": {"a": 4.604, "c": 8.512}, "sites": [["Zr", "1a", 0, 0, 0], ["Ti", "2c", 0, 0, 0.3419], ["Ti", "2d", "1/3", "2/3", 0.1579], ["Ti", "2d", "1/3", "2/3", 0.7718], ["Mo", "2d", "1/3", "2/3", 0.4549]], "relaxed_in": "r²SCAN", "starting_structure": "a calculated one from the Alexandria database"}, "ground_state": {"method": "r²SCAN", "program": "dft", "energy_above_hull_meV_per_atom": 80, "magnetic_order": "ferromagnetic", "kind_of_order_is_decided_in_this_method": false}, "notes_on_the_results": {"notes": ["Spin–orbit coupling is added to the collinear state by second variation. In r²SCAN the spin moments within atomic spheres are Zr −0.15, Ti1 0.51, Ti2 −0.17, Ti3 0.47, Mo −0.11 μB.", "The spins come out lying in the plane at right angles to c. Along c they cost 0.0022 meV per magnetic atom more, so K = −0.0089 MJ/m³, to within about 0.0046 from the k-points and how they are summed. K is too near its error, so which direction is easier isn't settled.", "In meV per magnetic atom, the energy along a less that along c is made of −0.0001 from spin–orbit coupling in second variation with smearing, −0.0015 from removing the smearing and −0.0006 from the dipolar fields between the atoms (without a sample's shape). Half the change in each element's spin–orbit energy is Zr +0.0000, Ti −0.0004, Mo −0.0003. That splits what two elements cause together equally between them, and would add up to the first part if second order were exact. Here the shares add up to −0.0006, which is far from it, so they are at best a rough guide to which element causes the anisotropy.", "Orbital moments are means over a site's atoms, projected on orthogonalised (Löwdin) atomic orbitals, in second variation, and positive where parallel to the atom's spin.", "The anisotropy field 2|K|/M would be 0.182 T, but no field, magnetic hardness or energy product is given as a value, since K's sign isn't settled.", "The elements' parts add up to far more than the first part, as second order isn't enough, so second variation may be far off a self-consistent result.", "The dipolar part is summed over the spin density of the run without spin–orbit coupling. It leaves out each atom's field on itself, taking an atom to be all the points that lie nearest to it. With touching spheres as the atoms, it would be −0.0007 meV per magnetic atom, in place of −0.0006.", "In its projected form, r²SCAN sees the spin density only along the direction that is being tested, so a tilt of the spins away from that direction has no exchange field.", "By the DFT code's own check, second variation's spin–orbit part may be off even in sign, through terms of higher order in the coupling or too coarse a k-mesh.", "The finest k-mesh has 2,304 points. The directions' energies are summed on it by tetrahedra, which have no smearing but converge more slowly with the k-mesh. The density, the spin and orbital moments and the elements' shares have a Gaussian smearing of 0.1 eV. The PAW data and the cutoff, of 495 eV, are the defaults of the DFT code.", "The remaining notes are on the crystal's structure and ground state.", "The magnetic order is undecided, since the lowest states are too close to rank with confidence. DFT often gives a metal weak moments that the real one lacks, so this one's may not be real."]}, "run_times": {"this_property": ["r²SCAN single point (9 atoms, 288 k-points, spin-polarised): 44 s on 4 vCPUs (Intel Xeon).", "NumPy and SciPy, dipolar sum over the spin density: 8 s on 4 vCPUs (Intel Xeon).", "r²SCAN single point with force-theorem magnetic anisotropy, continued from the converged state (9 atoms, 288 k-points, 2,304-point k-mesh for the non-self-consistent bands, spin-polarised): 5.0 min on 4 vCPUs (Intel Xeon).", "Together these used 24 vCPU-minutes."]}}